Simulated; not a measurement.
{"step": "CHCCHCHC* → CCHCHC* + CH*", "face": "Ru(10-11)", "about": "Part of a network of reactions for the thermal atomic layer deposition of Ru on itself. The slab was cut from the crystal at rev-vdW-DF2's lattice (a = 2.711, c = 4.276 Å), and is 6.5 Å thick, with its lowest 50% of atoms held. In rev-vdW-DF2 its surface energy is 10% above that of the lowest face that was tried, (0001). In rev-vdW-DF2's tests of this slab with Cl, CO and an adatom, a finer k-mesh than the energies' moved an energy of adsorption by up to 0.02 eV (1.0%), a wider cell (where the site was the same) by 0.008 eV (0.4%), and more held layers by 0.09 eV (4.8%), where the percentages are of those energies' mean size.", "method": "Plane-wave PAW DFT in our DFT code. rev-vdW-DF2 made the structures and vibrations, from starts that learned potentials proposed, and r²SCAN+rVV10, optB88-vdW and RPBE are single points on those structures. optB88-vdW is close kin to rev-vdW-DF2, so their agreement shows little, and RPBE has no dispersion, so it binds large fragments too weakly. A star marks what is adsorbed. Each fragment is alone in its cell on a clean face, where a film that grows is crowded and rough. Energies are electronic, with no zero-point energy unless they say so. The slab is Ru56, with its lowest 28 atoms held, in a cell of 0.93 nm² by 22.5 Å, with a dipole correction. Its k-mesh is 2×2 shifted for structures and 3×3 for energies, which are extrapolated from a Gaussian smearing of 0.2 eV. Each energy had a search for lower electronic states. rev-vdW-DF2's also tested for a magnet, and the other methods have spin only where it found one. Wavenumbers are with the slab held still, so by the reduced mass the stretch of a bond to one of its atoms is too low, by up to about half where that atom is much the lighter. Reactants and products are each at their lowest found, and apart, from runs that aren't among those timed here. Atoms count as bonded within 1.22 times the sum of their covalent radii plus 0.1 Å, and hollows of different stacking aren't told apart.", "search": "The learned potential PET-MAD began 18 scans and 40 guesses with the bonds half made, and refined the lowest, which it also tried at 24 other places. Another learned potential climbed from 32 copies of the lowest tops. DFT tried 4 of the lowest paths, and a lower one may exist. Moves between sites and conformers are taken to be faster than the step. One calculator jumped between all these structures, which is the likely cause of any warning on its trajectory's energy.", "known_errors": ["Against 15 barriers of small molecules on Ru, Rh, Ir and NiAl, derived from measurements (three are those of functionals that match molecular beams, one of them RPBE), the mean absolute error was 0.41 eV (46% of the mean size) in rev-vdW-DF2, 0.50 (55%) in r²SCAN+rVV10, 0.35 (39%) in optB88-vdW and 0.16 (18%) in RPBE. On average rev-vdW-DF2 put the 7 from the gas 0.56 eV (77%) too low, the 5 splittings on the surface 0.29 eV (31%) too low and the 3 recombinations 0.28 eV (22%) too high. In rev-vdW-DF2, 29 differences between them of over 0.2 eV (0.87 on average) were 58% off, and 86% had the right sign. So rev-vdW-DF2 missed our pass mark (0.2 eV and 25%, with differences under 50% off and 85% right in sign). RPBE met it. Trends between faces are barely tested. No measured case had a halogen, a precursor or a large ligand, or was on Mo or a silicide.", "A random 162 steps were searched again on PET-MAD alone, about three times as hard and from another seed. In rev-vdW-DF2 its top was over 0.1 eV lower (about 14% of a typical barrier) in 24, and that much higher in 11. Only 10 of the lower ones were converged saddles that lead to the products, and those were at most 0.5 eV lower.", "As a test of the program alone, VASP made r²SCAN+rVV10 single points on the same structures for 1099 steps of smaller fragments without spin. Its barriers differed from our DFT code's by a mean 0.004 eV (0.6% of their mean size), and by at most 0.03."], "outcome": "The top is a saddle that was converged on DFT's forces, with a negative curvature along its mode. DFT relaxations from its two sides gave the structures before and after it. Those could stop at 0.05 eV/Å, so either may be a shelf and no true minimum.", "top_above_the_reactants_eV": {"rev-vdW-DF2": 0.57, "r²SCAN+rVV10": 0.56, "optB88-vdW": 0.65, "RPBE": 0.62, "range": "0.09 eV, 15% of their mean size (0.09 eV without RPBE)"}, "reaction_energy_eV": {"rev-vdW-DF2": -1.01, "r²SCAN+rVV10": -1.15, "optB88-vdW": -0.9, "RPBE": -0.92, "range": "0.25 eV, 25% of their mean size (0.25 eV without RPBE)", "signs": "agree"}, "rates": {"about": "By transition-state theory, at kT/h over the highest in free energy of the top and the two sides, with no tunnelling, diffusion or count of equivalent paths. Where two fragments meet, a constant is per site, and is to be multiplied by both coverages. The adsorbate's atoms vibrate harmonically on a rigid slab, with imaginary modes and those under 50 cm⁻¹ raised to that, which understates the entropy of what is loosely bound.", "°C": [200, 300, 400], "forward": {"rev-vdW-DF2_zero_point_change_to_the_top_eV": -0.06, "rev-vdW-DF2_prefactor_over_the_top_at_300_°C_per_s": "5.6e+12", "log10_rate_constant_per_s": {"rev-vdW-DF2": [7.2, 8.2, 9.0], "r²SCAN+rVV10": [7.3, 8.3, 9.0], "optB88-vdW": [6.3, 7.5, 8.3], "RPBE": [6.7, 7.8, 8.5], "range": [1.0, 0.8, 0.7], "range_without_RPBE": [1.0, 0.8, 0.7]}}, "backward": {"rev-vdW-DF2_zero_point_change_to_the_top_eV": 0.01, "rev-vdW-DF2_prefactor_over_the_top_at_300_°C_per_s": "5.3e+12", "log10_rate_constant_per_s": {"rev-vdW-DF2": [-4.1, -1.2, 0.9], "r²SCAN+rVV10": [-5.6, -2.4, -0.1], "optB88-vdW": [-3.9, -1.0, 1.1], "RPBE": [-3.8, -0.9, 1.1], "range": [1.8, 1.5, 1.2], "range_without_RPBE": [1.7, 1.4, 1.2]}}}, "in_rev-vdW-DF2": {"apart": {"CHCCHCHC*": "C to 4 Ru; C to 1 Ru (×2); C to 2 Ru (×2)", "CH*": "C to 4 Ru", "CCHCHC*": "C to 4 Ru (×2); C to 1 Ru (×2)"}, "along_the_path": {"before": {"eV_against_the_top_on_the_structures_mesh": -0.48, "parting_C6–C7_Å": 1.43, "bonded": "C to 4 Ru; C to 1 Ru (×2); C to 2 Ru; C to 3 Ru"}, "top": {"eV_against_the_top_on_the_structures_mesh": 0.0, "parting_C6–C7_Å": 1.89, "bonded": "C to 4 Ru; C to 1 Ru (×2); C to 3 Ru (×2)"}, "after": {"eV_against_the_top_on_the_structures_mesh": -0.56, "parting_C6–C7_Å": 2.65, "bonded": "C to 4 Ru (×2); C to 1 Ru (×2); C to 3 Ru"}}, "at_the_top": {"bonds_to_the_slab_Å": {"C1–Ru(s)": [2.1, 2.13, 2.18, 2.19], "C2–Ru(s)": [2.24], "C4–Ru(s)": [2.33], "C6–Ru(s)": [1.99, 2.0, 2.51], "C7–Ru(s)": [2.03, 2.11, 2.11]}, "own_bonds_Å": {"C1–C2": 1.45, "C2–H3": 1.09, "C2–C4": 1.44, "C4–H5": 1.09, "C4–C6": 1.44, "C6–C7": 1.89, "C7–H8": 1.1}, "bader_charge_e": -1.33, "bader_charges_e": {"C1": -0.56, "C2": -0.07, "H3": 0.06, "C4": -0.07, "H5": 0.07, "C6": -0.38, "C7": -0.46, "H8": 0.08}, "work_function_eV": {"clean": 5.2, "with_it": 4.59}, "d_band_centre_of_the_bonded_atoms_when_clean_eV": -1.38, "largest_move_of_a_slab_atom_Å": 0.15, "wavenumbers_cm-1": "393i 239 272 311 339 340 423 437 495 538 602 717 751 803 826 864 1017 1098 1147 1287 1318 3028 3041 3054", "structure_Å": "C1 0.00 0.00 0.94; C2 0.76 0.72 1.94; H3 1.49 0.24 2.59; C4 0.59 2.15 1.97; H5 1.22 2.77 2.62; C6 -0.45 2.70 1.14; C7 -2.32 2.73 1.32; H8 -2.54 2.69 2.40; Ru(s) 1.27 -1.32 -0.24; Ru(s) 1.29 1.41 -0.13; Ru(s) -1.38 -1.33 0.07; Ru(s) -1.40 1.33 0.04; Ru(s) -1.35 4.16 0.12; Ru(s) -3.59 2.76 -0.27"}}, "run_times": ["a search for a fragment's poses with the learned potential PET-MAD (64 atoms): 586 s on 16 vCPUs (Intel Xeon).", "a search for a step's saddles with the learned potential PET-MAD (64 atoms): 288 s on 16 vCPUs (AMD EPYC).", "rev-vdW-DF2 search for a saddle and its ends in our DFT code, with the learned potential PET-MAD choosing the steps, 2 runs (64 atoms): 226 to 1,154 s each on 16 vCPUs (AMD EPYC, Intel Xeon).", "rev-vdW-DF2 relaxation of a slab in our DFT code (56 atoms): 27 s on 16 vCPUs (AMD EPYC).", "rev-vdW-DF2 single point on a slab in our DFT code, with a search for lower electronic states, 3 runs (56 to 64 atoms): 19 to 420 s each on 16 vCPUs (AMD EPYC, Intel Xeon).", "r²SCAN+rVV10 single point on a slab in our DFT code, with a search for lower electronic states, 2 runs (56 to 64 atoms): 134 to 214 s each on 16 vCPUs (AMD EPYC, Intel Xeon).", "optB88-vdW single point on a slab in our DFT code, with a search for lower electronic states, 2 runs (56 to 64 atoms): 45 to 88 s each on 16 vCPUs (AMD EPYC, Intel Xeon).", "RPBE single point on a slab in our DFT code, with a search for lower electronic states, 2 runs (56 to 64 atoms): 41 to 65 s each on 16 vCPUs (Intel Xeon).", "searches for saddles and their ends with a learned potential, and not DFT (64 atoms): 22 s on one shared H100.", "rev-vdW-DF2 force constants of an adsorbate by finite differences in our DFT code, 2 runs (64 atoms): 596 to 827 s each on 16 vCPUs (Intel Xeon)."]}